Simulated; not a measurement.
{"formula": "MnCl2", "space_group": "R-3m", "property": "one free layer's structure and bands, and the energy to peel it off the crystal", "method": {"name": "r²SCAN+U+rVV10 (U = 1.7 eV on Mn), with HSE06 for the gap that is marked so", "program": "dft", "known_error": "Layers with moments or a Hubbard U are all but untested against measurement, and in our tests of r²SCAN+rVV10 on others its exfoliation energies lay within the wide scatter of measurements for three crystals and 35% under the one measurement for a fourth, the gaps of 11 monolayers were on average a fifth narrower than tunnelling spectra give on a substrate (which itself narrows them), and the ionisation energies of three dichalcogenides were within 0.15 eV of the usual values on a substrate, so that with the narrow gaps their affinities came out 0.4 to 0.6 eV too large, while wide-gap BN's ionisation energy was 1.5 eV too small. Those tests were all without HSE06."}, "notes": ["The layer's gap and levels depend on the Hubbard U, and on the program: in our tests on three such layers, two programs' gaps differed by 0.03 to 0.5 eV.", "The layer's values leave out spin–orbit coupling.", "The free layer keeps the order of spins that it has within the crystal, though the crystal as a whole is antiferromagnetic, and no other was tried.", "The shortest contact between the crystal's layers is Cl–Cl.", "The layer was relaxed with about 14 Å of vacuum between its images, keeping its symmetry, and wasn't tested for distortions or unstable vibrations. Its cell is converged to about 0.3% by its stress, with any steps made between relaxations in fixed cells.", "The space group and the ground state are the bulk crystal's, as are the sizes of the errors in the later notes, though their warnings about the method hold for the layer too.", "The remaining notes are on the crystal's structure and ground state.", "In our tests on five chlorides and bromides, the gap in r²SCAN with a U was up to 1.5 eV too narrow.", "r²SCAN+U+rVV10 can choose the wrong magnetic order, or give one to a crystal that really has none."], "caution": "Some of these results are doubtful; see the notes after them.", "structure": {"free_layer": {"layer_group_in_its_standard_setting": "p-3m1", "cell": {"a": 3.692, "b": 3.692, "gamma": 120.0}, "columns": ["element", "x", "y", "height_Å", "moment_within_its_sphere_μB"], "atoms": [["Mn", 0.0, 0.0, 0.0, 4.51], ["Cl", 0.3333, 0.6667, -1.394, 0.08], ["Cl", 0.6667, 0.3333, 1.394, 0.08]], "relaxed_in": "r²SCAN+U+rVV10 (U = 1.7 eV on Mn)"}, "bulk_crystal": {"cell": {"a": 3.692, "c": 17.423}, "sites": [["Mn", "3a", 0, 0, 0], ["Cl", "6c", 0, 0, 0.2536]], "relaxed_in": "r²SCAN+U+rVV10 (U = 1.7 eV on Mn)", "starting_structure": "a calculated one from the Materials Project"}}, "values": {"exfoliation_energy_meV_per_Å2": 12.4, "exfoliation_energy_meV_per_atom": 49, "layer_band_gap_eV": 3.93, "layer_gap_is_direct": false, "layer_least_direct_gap_within_one_spin_eV": 4.89, "layer_valence_top_at": "Γ", "layer_conduction_bottom_at": "M", "layer_band_gap_hse06_eV": 4.67, "layer_ionisation_energy_eV": 7.32, "layer_electron_affinity_eV": 3.39, "layer_magnetic_order": "ferromagnetic", "layer_net_moment_μB_per_formula_unit": 5.0, "layer_thickness_between_outermost_nuclei_Å": 2.79, "layer_strain_when_freed_percent": 0.0, "layer_spacing_in_the_crystal_Å": 5.81, "shortest_contact_between_layers_Å": 3.7}, "ground_state": {"method": "r²SCAN+U+rVV10", "program": "dft", "energy_above_hull_meV_per_atom": 0, "magnetic_order": "antiferromagnetic"}, "notes_on_the_results": {"notes": ["The edges of the layer's gap belong to opposite spins.", "Where the edges lie is less sure than the gap, since other valleys may come close.", "In HSE06, by the DFT code, at the same positions and without spin–orbit coupling, the layer's gap is 4.67 eV. The crystal's gap in HSE06 is 4.67 eV."]}, "run_times": {"this_property": ["r²SCAN+U+rVV10 single point, 6 runs (spin-polarised): from 6 s (3 atoms, 36 k-points, cell with vacuum) to 20 s (6 atoms, 108 k-points) on 4 vCPUs (AMD EPYC), summing to 64 s.", "r²SCAN+U+rVV10 relaxation in a fixed cell, 2 runs (3 atoms, 36 k-points, spin-polarised, cell with vacuum, 3 steps): 8 to 10 s each on 4 vCPUs (AMD EPYC).", "r²SCAN+U+rVV10 single point with band energies, 2 runs (3 atoms, 36 k-points, spin-polarised, cell with vacuum): 9 s (bands at 12 k-points) and 12 s (bands at 38 k-points) on 4 vCPUs (AMD EPYC).", "HSE06 single point with band energies, 2 runs (bands at 2 k-points, spin-polarised): 11 s (3 atoms, 36 k-points, cell with vacuum) and 15 s (6 atoms, 49 k-points) on 16 vCPUs (AMD EPYC).", "Together these used 14 vCPU-minutes."]}}